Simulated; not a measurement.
{"formula": "In2HfO5", "space_group": "Pnma", "property": "electric field gradients and quadrupole couplings", "method": {"name": "r²SCAN", "program": "dft", "known_error": "In our tests on 74 crystals, 83 quadrupole couplings of various elements lay typically 10% from the measured ones, and within 25% four times in five, though small ones can be far off."}, "notes": ["The gradients are for atoms at rest. Vzz is the tensor's principal value of largest size. A coupling is the size of eQVzz/h, for the isotope's tabulated quadrupole moment Q (Stone, IAEA, INDC(NDS)-0833, 2021). A site's number counts its element's sites in the structure's order.", "Spin–orbit coupling is left out, which can move the gradients at and beside In and Hf. In our tests it moved some heavy elements' by next to nothing, and Bi's in Bi₂Se₃ by over half.", "The remaining notes are on the crystal's structure and ground state.", "The gap of an oxide of Zn, Cd, In or tetravalent Sn in r²SCAN is often half the real one."], "caution": "Some of these results are doubtful; see the notes after them.", "values": {"sites": {"In1": {"Vzz_1e21_V_per_m2": 11.5, "asymmetry": 0.22, "Vzz_axis": "at 77° to its shortest bond (to O)", "isotope": "115In", "quadrupole_coupling_size_MHz": 215, "highest_NQR_line_MHz": 35.7}, "In2": {"Vzz_1e21_V_per_m2": 13.8, "asymmetry": 0.58, "Vzz_axis": "at 88° to its shortest bond (to O)", "isotope": "115In", "quadrupole_coupling_size_MHz": 258, "highest_NQR_line_MHz": 41.8}, "Hf": {"Vzz_1e21_V_per_m2": -16.1, "asymmetry": 0.5, "isotope": "177Hf", "quadrupole_coupling_size_MHz": 1314, "highest_NQR_line_MHz": 274}, "O1": {"Vzz_1e21_V_per_m2": 5.91, "asymmetry": 0.13, "isotope": "17O", "quadrupole_coupling_size_MHz": 3.66, "highest_NQR_line_MHz": 1.09}, "O2": {"Vzz_1e21_V_per_m2": -3.09, "asymmetry": 0.56, "isotope": "17O", "quadrupole_coupling_size_MHz": 1.91, "highest_NQR_line_MHz": 0.544}, "O3": {"Vzz_1e21_V_per_m2": -4.53, "asymmetry": 0.53, "isotope": "17O", "quadrupole_coupling_size_MHz": 2.8, "highest_NQR_line_MHz": 0.802}, "O4": {"Vzz_1e21_V_per_m2": -0.84, "asymmetry": 0.84, "isotope": "17O", "quadrupole_coupling_size_MHz": 0.519, "highest_NQR_line_MHz": 0.141}, "O5": {"Vzz_1e21_V_per_m2": 1.72, "asymmetry": 0.45, "isotope": "17O", "quadrupole_coupling_size_MHz": 1.07, "highest_NQR_line_MHz": 0.308}}}, "structure": {"cell": {"a": 7.367, "b": 3.629, "c": 15.323}, "sites": [["In", "4c", 0.0967, 0.25, 0.0859], ["In", "4c", 0.1698, 0.25, 0.7408], ["Hf", "4c", 0.1123, 0.25, 0.4231], ["O", "4c", 0.2643, 0.25, 0.3173], ["O", "4c", 0.3576, 0.25, 0.5012], ["O", "4c", 0.3711, 0.25, 0.15], ["O", "4c", 0.408, 0.25, 0.9668], ["O", "4c", 0.4316, 0.25, 0.6787]], "relaxed_in": "r²SCAN", "starting_structure": "a calculated one from the Alexandria database"}, "ground_state": {"method": "r²SCAN", "program": "dft", "energy_above_hull_meV_per_atom": 109, "magnetic_order": "none"}, "notes_on_the_results": {"notes": ["By Löwdin's projections, In1's p orbital along the axis of Vzz holds 0.35 electrons, and the two across it 0.39 each on average; In2's p orbital along the axis of Vzz holds 0.37 electrons, and the two across it 0.39 each on average. These counts move charge from anions to cations, so they compare only between sites with like neighbours, and to about 0.03 electron. In our tests an imbalance of under 0.2 electron followed the gradient poorly.", "Where the asymmetry is near 1, Vzz's sign and axis say little."]}, "run_times": {"this_property": ["r²SCAN single point with electric field gradients (32 atoms, 96 k-points): 16 s on 16 vCPUs (AMD EPYC).", "r²SCAN single point (32 atoms, 96 k-points): 23 s on 16 vCPUs (AMD EPYC).", "Together these used 10 vCPU-minutes."]}}